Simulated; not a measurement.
{"material": "amorphous SiO₂/largely crystalline HfO₂ with an oxide layer of Ca, at 3.6×10¹⁴ cations/cm²", "family": "thinner and thicker dipole layers between amorphous silica and largely crystalline hafnia", "design": {"dopant": "Ca", "codopant": null, "share": 50, "cations": 4}, "added_cations_1e14_per_cm2": {"Ca": 3.63}, "method": "Learned potentials made this structure. NEP89 quenched the two films, and PET-MAD relaxed them, and then, with every mass set to 25 u, melted the middle of the stack at 5000 K, held it at 3200 K for 4.5 ps, cooled it to 1400 K in 9 ps and then to 100 K, and relaxed it. r²SCAN at 500 eV (PAW, Γ point, dipole correction) then relaxed it for up to 12 steps, towards 0.12 eV/Å. Atoms tagged 0 stayed where the potentials put them, and those tagged 2 moved as one body. The undoped stacks' and crystalline oxides' values were calculated beforehand in the DFT code, with the same PAW files. A threshold shift is the vacuum step of a blank, which is the same stack with a layer of HfO₂, less this stack's. The blank's layer has as many cations as this one. What HSE06 adds to the blank is taken from a blank with eight. No cell was tested for whether bonds still join the silica to the hafnia.", "check_against_measurements": "At this dose the method failed its check. With La, Al and Y, mean shifts from the blank were 0.165 V off, where predicting no shift gives 0.166, though the three came out in the measured order. From the stack with no layer, which wasn't the check's zero, they were 0.05 V off. The measured values were interpolated or scaled from other doses, and the other elements and quantities are unchecked at this one. No measured shift was compared for Ca.", "limits": "There is no silicon channel, gate metal or fixed charge, and the layer was put at the interface by hand. The potentials have no explicit long-range electrostatics. PET-MAD's energies favour large dipoles more than r²SCAN's do, so it probably exaggerates differences between layers. The slab's free faces can set its gap. The melt's height is fixed by an assumed volume for each oxide, which the added thickness mostly repeats.", "note": "This is one small glass. Its step scatters from glass to glass by 0.6 to 1.2 V, depending on the layer, so only the mean of many is a prediction. A state's shares are as the DFT code divides it among the atoms, and another division would give other shares.", "zero_of_the_shifts": "The blank only adds HfO₂ to HfO₂, which should shift nothing, yet its vacuum step lies 0.21 ± 0.05 V from that of the stack with no layer, for an unknown cause. So the zero of these shifts is unsure by about that much, and those from the blank were mostly more negative than the measured ones.", "threshold_shift_of_all_cells_V": {"mean": -0.455, "standard_error": 0.08, "cells": 128, "mean_from_the_stack_with_no_layer": -0.241}, "r2SCAN": {"vacuum_step_hafnia_less_silica_eV": -1.7, "slab_gap_eV": 4.006, "highest_filled_state_shares": {"O": 0.93, "Si": 0.0, "Hf": 0.04, "Ca": 0.03}, "lowest_empty_state_shares": {"O": 0.42, "Si": 0.0, "Hf": 0.51, "Ca": 0.06}, "threshold_shift_V": -0.292, "largest_force_left_eV_per_angstrom": 0.249, "dopants": {"Ca": {"effective_coordination_number": 4.13, "oxygen_bond_angstrom": 2.274, "share_of_its_oxygens_on_Si": 0.73, "share_of_its_oxygens_on_Hf": 0.47}}, "Si_O_Si_bridges": 43, "oxygens_on_one_Si": 10, "O_O_bonds": 0}, "structure_from_the_learned_potentials": {"cell_angstrom": [10.5, 10.5, 28.0], "elements": "O O O Si O Si O Si O O O Si Si O Si O Si O O Si O O O Si Si O O O Si Si O Si O Si O Si O Si O Si O O Si O Si O O O O Si O O O O O O O O O O Si O Si O Si O O O O O Si O Hf Hf O Hf O O O O O O Hf O Hf Hf O Hf O Hf O O O O O Hf Hf Hf O O Hf O Hf O O O O Hf Hf O O O Hf O O O Hf O O Hf O O O Hf O O O O O O Hf O Hf O O O Hf O O Hf O O Hf O O Ca Ca O Ca O Ca O", "tags": "11101001101000111110100100000011100101010110010010110101001111001000111022211212212212111122111211121212112121212212112221222121211121221212122111111111", "positions_angstrom": [[2.788, 5.9, 10.333], [3.167, 4.045, 12.326], [4.701, 0.189, 10.008], [3.048, 6.274, 8.701], [5.546, 5.48, 9.648], [3.704, 4.766, 6.236], [3.866, 1.414, 7.746], [3.618, 0.032, 11.155], [0.252, 0.332, 15.177], [5.513, 8.206, 5.621], [7.14, 2.632, 16.669], [8.765, 9.824, 6.554], [5.03, 0.634, 8.563], [2.208, 0.648, 5.797], [1.236, 9.524, 15.146], [4.15, 9.432, 12.136], [5.597, 7.038, 9.232], [8.442, 7.93, 11.811], [8.469, 1.61, 10.087], [8.962, 6.721, 6.745], [3.994, 6.4, 12.842], [8.94, 5.704, 8.024], [10.147, 10.12, 5.709], [2.807, 5.57, 11.982], [7.987, 1.631, 8.54], [7.657, 6.452, 5.774], [0.04, 3.918, 9.182], [5.44, 9.821, 7.671], [5.764, 9.775, 6.064], [8.961, 4.293, 8.821], [3.545, 1.497, 11.857], [6.954, 7.219, 11.839], [0.723, 1.348, 9.141], [3.611, 1.467, 6.146], [2.461, 5.691, 5.633], [5.146, 6.407, 14.072], [8.666, 0.412, 7.743], [9.057, 1.741, 11.605], [1.766, 6.825, 7.88], [0.917, 10.262, 9.366], [6.324, 6.992, 7.818], [7.873, 4.263, 10.032], [3.666, 2.98, 11.233], [6.371, 1.542, 8.613], [6.106, 6.777, 6.213], [9.005, 0.139, 12.111], [8.414, 3.063, 7.891], [5.112, 5.533, 5.81], [2.185, 10.035, 10.435], [1.471, 6.856, 6.27], [6.256, 7.814, 10.488], [10.178, 9.444, 10.077], [4.819, 0.511, 5.469], [4.176, 7.638, 18.331], [8.879, 8.308, 7.15], [5.268, 3.362, 10.922], [3.632, 4.993, 7.856], [3.628, 3.132, 5.823], [0.179, 8.672, 12.575], [0.094, 2.369, 11.39], [9.566, 9.207, 11.596], [6.869, 5.573, 11.844], [1.202, 9.896, 6.216], [1.726, 8.403, 5.736], [6.392, 4.549, 10.646], [1.096, 9.805, 7.82], [4.09, 7.516, 8.899], [7.354, 10.024, 5.737], [8.341, 2.532, 12.765], [2.46, 3.046, 10.097], [0.848, 2.72, 9.988], [10.402, 6.494, 6.003], [4.102, 9.467, 22.097], [9.358, 9.462, 22.109], [5.248, 0.714, 22.531], [3.14, 9.575, 18.33], [1.755, 4.219, 18.902], [0.322, 2.462, 20.712], [7.136, 9.36, 16.914], [5.574, 5.966, 20.712], [5.244, 4.217, 22.526], [1.666, 7.764, 18.814], [4.098, 5.964, 22.096], [8.104, 2.462, 20.526], [5.792, 0.776, 16.973], [1.439, 0.714, 20.994], [6.738, 6.03, 16.915], [0.31, 7.563, 17.225], [2.476, 9.534, 14.176], [0.409, 4.191, 17.32], [0.325, 9.464, 20.714], [8.1, 5.966, 20.525], [1.728, 2.537, 16.966], [9.449, 0.829, 18.66], [4.231, 4.533, 17.997], [1.434, 7.713, 20.99], [5.777, 4.16, 16.67], [3.203, 2.521, 18.303], [6.899, 7.705, 18.896], [2.808, 0.719, 22.47], [0.396, 0.818, 17.215], [0.001, 7.709, 22.524], [2.962, 6.014, 18.446], [5.244, 7.715, 22.528], [6.31, 7.423, 13.326], [4.22, 0.775, 18.595], [8.062, 0.715, 22.488], [8.193, 5.91, 18.387], [4.099, 2.464, 22.099], [1.719, 0.675, 18.826], [2.847, 5.961, 20.507], [9.377, 7.56, 18.676], [1.436, 4.212, 20.992], [2.853, 9.475, 20.509], [1.434, 6.114, 12.565], [5.579, 9.467, 20.717], [8.297, 2.514, 18.385], [9.931, 9.43, 17.204], [2.805, 4.216, 22.465], [9.356, 2.46, 22.109], [0.319, 5.961, 20.709], [4.815, 7.429, 15.292], [8.059, 7.715, 22.482], [6.69, 4.215, 21.008], [0.001, 4.211, 22.526], [6.913, 4.174, 18.787], [2.852, 2.462, 20.508], [9.728, 2.538, 16.759], [2.805, 7.716, 22.46], [1.856, 9.597, 16.737], [8.395, 9.458, 18.466], [9.493, 4.215, 18.73], [9.354, 5.96, 22.108], [6.96, 0.788, 18.755], [8.058, 4.214, 22.482], [8.108, 9.472, 20.526], [5.773, 7.885, 17.098], [0.006, 0.711, 22.529], [9.649, 5.847, 16.769], [6.694, 0.716, 21.011], [6.254, 0.614, 15.067], [5.578, 2.464, 20.718], [6.689, 7.715, 21.009], [4.575, 9.613, 16.785], [0.488, 8.041, 15.208], [8.318, 1.458, 14.67], [4.726, 9.654, 14.301], [4.58, 2.446, 16.74], [10.128, 6.789, 13.563], [1.679, 5.881, 16.922], [2.287, 8.296, 12.363], [5.45, 4.967, 14.772]]}, "structure_after_r2SCAN": {"cell_angstrom": [10.5, 10.5, 28.0], "elements": "O O O Si O Si O Si O O O Si Si O Si O Si O O Si O O O Si Si O O O Si Si O Si O Si O Si O Si O Si O O Si O Si O O O O Si O O O O O O O O O O Si O Si O Si O O O O O Si O Hf Hf O Hf O O O O O O Hf O Hf Hf O Hf O Hf O O O O O Hf Hf Hf O O Hf O Hf O O O O Hf Hf O O O Hf O O O Hf O O Hf O O O Hf O O O O O O Hf O Hf O O O Hf O O Hf O O Hf O O Ca Ca O Ca O Ca O", "tags": "11101001101000111110100100000011100101010110010010110101001111001000111022211212212212111122111211121212112121212212112221222121211121221212122111111111", "positions_angstrom": [[2.653, 5.933, 10.287], [3.15, 4.254, 12.295], [4.65, 0.197, 10.014], [3.048, 6.274, 8.701], [5.543, 5.544, 9.715], [3.704, 4.766, 6.236], [3.866, 1.414, 7.746], [3.488, 0.126, 11.11], [-0.354, 1.262, 14.918], [5.513, 8.206, 5.621], [6.558, 3.488, 16.51], [8.765, 9.824, 6.554], [5.03, 0.634, 8.563], [2.208, 0.648, 5.797], [0.656, 10.485, 14.867], [3.886, 9.597, 12.229], [5.596, 7.076, 9.222], [8.445, 8.098, 11.785], [8.493, 1.607, 10.064], [8.962, 6.721, 6.745], [3.903, 6.745, 12.596], [8.94, 5.704, 8.024], [10.147, 10.12, 5.709], [2.703, 5.775, 11.934], [7.987, 1.631, 8.54], [7.657, 6.452, 5.774], [0.04, 3.918, 9.182], [5.44, 9.821, 7.671], [5.764, 9.775, 6.064], [8.961, 4.293, 8.821], [3.59, 1.62, 11.869], [6.96, 7.391, 11.782], [0.699, 1.465, 9.004], [3.611, 1.467, 6.146], [2.461, 5.691, 5.633], [4.929, 7.018, 13.872], [8.666, 0.412, 7.743], [9.077, 1.797, 11.567], [1.766, 6.825, 7.88], [0.864, 10.388, 9.292], [6.324, 6.992, 7.818], [7.877, 4.312, 10.038], [3.675, 3.136, 11.259], [6.371, 1.542, 8.613], [6.106, 6.777, 6.213], [9.105, 0.228, 12.128], [8.414, 3.063, 7.891], [5.112, 5.533, 5.81], [2.096, 10.268, 10.357], [1.471, 6.856, 6.27], [6.284, 7.932, 10.408], [10.072, 9.62, 9.938], [4.819, 0.511, 5.469], [3.57, 8.538, 17.966], [8.879, 8.308, 7.15], [5.299, 3.473, 11.023], [3.632, 4.993, 7.856], [3.628, 3.132, 5.823], [0.314, 8.665, 12.24], [0.127, 2.378, 11.363], [9.609, 9.33, 11.474], [6.937, 5.744, 11.846], [1.202, 9.896, 6.216], [1.726, 8.403, 5.736], [6.434, 4.645, 10.706], [1.096, 9.805, 7.82], [4.09, 7.516, 8.899], [7.354, 10.024, 5.737], [8.241, 2.696, 12.551], [2.478, 3.085, 10.112], [0.872, 2.753, 9.961], [10.402, 6.494, 6.003], [3.48, 10.417, 21.825], [8.737, 10.412, 21.837], [4.627, 1.664, 22.259], [2.547, 10.488, 18.046], [1.112, 5.174, 18.63], [-0.299, 3.412, 20.44], [6.526, 10.307, 16.631], [4.952, 6.916, 20.44], [4.623, 5.167, 22.254], [1.059, 8.706, 18.528], [3.476, 6.914, 21.824], [7.483, 3.412, 20.254], [5.202, 1.688, 16.76], [0.818, 1.664, 20.722], [6.145, 6.962, 16.699], [-0.286, 8.521, 16.938], [1.907, 10.559, 13.921], [-0.192, 5.133, 17.048], [-0.296, 10.414, 20.442], [7.478, 6.916, 20.253], [1.132, 3.476, 16.698], [8.869, 1.753, 18.392], [3.601, 5.432, 17.826], [0.813, 8.663, 20.718], [5.223, 5.018, 16.59], [2.58, 3.432, 18.056], [6.289, 8.679, 18.608], [2.187, 1.669, 22.198], [-0.189, 1.755, 16.952], [-0.62, 8.658, 22.252], [2.349, 6.94, 18.173], [4.622, 8.664, 22.256], [6.259, 7.729, 13.209], [3.618, 1.669, 18.342], [7.441, 1.664, 22.216], [7.603, 6.876, 18.12], [3.477, 3.414, 21.827], [1.126, 1.621, 18.553], [2.226, 6.911, 20.236], [8.786, 8.503, 18.398], [0.814, 5.162, 20.72], [2.232, 10.425, 20.237], [1.399, 6.239, 12.727], [4.958, 10.417, 20.445], [7.738, 3.435, 18.157], [9.301, 10.361, 16.904], [2.183, 5.165, 22.193], [8.735, 3.41, 21.837], [-0.302, 6.911, 20.437], [4.36, 8.187, 14.881], [7.438, 8.665, 22.21], [6.068, 5.165, 20.736], [-0.62, 5.161, 22.255], [6.312, 5.115, 18.539], [2.23, 3.412, 20.236], [9.138, 3.474, 16.492], [2.184, 8.666, 22.188], [1.249, 10.563, 16.473], [7.776, 10.385, 18.194], [8.884, 5.172, 18.449], [8.732, 6.91, 21.836], [6.371, 1.696, 18.532], [7.437, 5.163, 22.21], [7.487, 10.422, 20.254], [5.179, 8.803, 16.752], [-0.616, 1.661, 22.257], [9.071, 6.791, 16.467], [6.072, 1.665, 20.74], [5.681, 1.629, 14.867], [4.957, 3.414, 20.446], [6.067, 8.665, 20.737], [3.959, 10.527, 16.46], [0.013, 8.951, 14.913], [7.813, 2.263, 14.567], [4.089, 10.949, 13.996], [3.982, 3.356, 16.551], [9.982, 7.102, 13.466], [1.102, 6.814, 16.612], [2.281, 8.457, 13.155], [5.094, 5.636, 14.686]]}, "run_times": ["melt and quench of 2 cells with the learned potential PET-MAD, 64 runs (152 atoms): 1,801 to 5,402 s each on 4 vCPUs (AMD EPYC, Intel Xeon).", "r²SCAN relaxation, 128 runs (152 atoms): 85 to 883 s each on 16 vCPUs (AMD EPYC, Intel Xeon).", "HSE06 single point, 4 runs (152 atoms): 352 to 643 s each on 16 vCPUs (AMD EPYC, Intel Xeon)."]}